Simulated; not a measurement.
{"formula": "C10H11BrO3", "space_group": "Cc", "property": "band gap", "method": {"name": "HSE06, without phonons or spin–orbit coupling, but for the values that name the coupling", "program": "dft", "known_error": "In our tests on crystals of molecules or rare-gas atoms, HSE06's gap was 2 to 4.6 eV narrower than our G₀W₀'s and 3.8 narrower than one measured band gap, though 0.3 above one edge of absorption."}, "notes": ["HSE06's band edges were sought on its k-mesh, at points where the ground state's bands lie at or near their edges, and where its own levels pointed to a narrower gap. So a place that symmetry doesn't fix is usually taken from those bands, and is only rough.", "Coordinates of k are in the reciprocal axes of the conventional cell."], "structure": {"cell": {"a": 4.989, "b": 24.707, "c": 7.859, "beta": 105.74}, "sites": [["C", "4a", 0, 0.0836, 0], ["C", "4a", 0.0548, 0.2468, 0.5728], ["C", "4a", 0.0327, 0.1276, 0.1146], ["C", "4a", 0.135, 0.084, 0.8661], ["C", "4a", 0.1555, 0.3982, 0.9397], ["C", "4a", 0.1995, 0.1716, 0.095], ["C", "4a", 0.2532, 0.4129, 0.7802], ["C", "4a", 0.2976, 0.263, 0.1334], ["C", "4a", 0.3032, 0.1268, 0.8467], ["C", "4a", 0.3372, 0.1707, 0.9623], ["H", "4a", 0.0014, 0.3659, 0.9123], ["H", "4a", 0.112, 0.2107, 0.5109], ["H", "4a", 0.0768, 0.4201, 0.6649], ["H", "4a", 0.11, 0.0498, 0.7767], ["H", "4a", 0.1226, 0.2751, 0.0219], ["H", "4a", 0.2284, 0.2595, 0.683], ["H", "4a", 0.3281, 0.3885, 0.0539], ["H", "4a", 0.3331, 0.2936, 0.2368], ["H", "4a", 0.3847, 0.4491, 0.8066], ["H", "4a", 0.4143, 0.1267, 0.7459], ["H", "4a", 0.3679, 0.4501, 0.5117], ["O", "4a", 0.2223, 0.2143, 0.2087], ["O", "4a", 0.4128, 0.3677, 0.7502], ["O", "4a", 0.5037, 0.212, 0.9388], ["Br", "4a", 0.4719, 0.0385, 0.5062]], "relaxed_in": "r²SCAN+rVV10", "starting_structure": "a measured one from the Crystallography Open Database"}, "values": {"band_gap_eV": 4.85, "gap_type": "indirect, but nearly direct", "valence_top_at": "near k = (0.35, 0.09, −0.01)", "conduction_bottom_at": "near k = (0.15, 0, −0.02)", "least_direct_gap_eV": 4.86, "least_direct_gap_at": "near k = (0.31, 0.02, −0.04)", "band_gap_with_spin_orbit_eV": 4.85}, "ground_state": {"method": "r²SCAN+rVV10", "program": "dft", "energy_above_hull_meV_per_atom": 249, "band_gap_eV": 3.89, "magnetic_order": "none"}, "notes_on_the_results": {"notes": ["At their nearest, the two edges' k-points lie 0.27 Å⁻¹ apart.", "Spin–orbit coupling doesn't change the gap in r²SCAN on this structure, and so is taken not to change HSE06's.", "The remaining notes are on the crystal's structure and ground state.", "Its volume ends 7% smaller than in the measured structure from which it began. The calculation leaves out thermal and zero-point expansion."]}, "run_times": {"this_property": ["HSE06 single point with band energies (50 atoms, 15 k-points, bands at 8 k-points): 33 s on 16 vCPUs (AMD EPYC).", "r²SCAN single point, 2 runs (50 atoms): 11 s (36 k-points) and 28 s (135 k-points) on 16 vCPUs (AMD EPYC).", "r²SCAN single point with band energies, 3 runs (50 atoms, 36 k-points): from 17 s (bands at 17 k-points) to 32 s (bands at 83 k-points) on 16 vCPUs (AMD EPYC), summing to 74 s.", "r²SCAN+SOC single point with band energies (50 atoms, 36 k-points, with a search for the band edges over many further k-points): 2.2 min on 16 vCPUs (AMD EPYC).", "Together these used 74 vCPU-minutes.", "Of these, the runs added for a study of the band edges with spin–orbit coupling (methods run: r²SCAN, r²SCAN+SOC) used 65 vCPU-minutes.", "A calculation may also rest on runs that weren't added for it."]}}